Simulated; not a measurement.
{"title": "Co-reactant's ligand exchange, on α-cristobalite SiO₂(101) with 4.9 single silanols per nm²: first SiH₃(NiPr₂) binds at O–H and loses NiPr₂ as HNiPr₂; and in this step H₂O replaces the grafted group's H with OH, releasing H₂", "sort": "co-reactant's ligand exchange", "process": "Steps of this sort occur in a co-reactant's half-cycle of atomic layer deposition. These molecules and this surface are one of many combinations that were calculated for comparison, and need not be a working process.", "equation": "O–SiH₃* + H₂O → O–SiH₂(OH)* + H₂", "notation": "A star marks what is bound to the surface. The atoms before a grafted atom count the surface's hydrogens that its ligands have taken, and it may be bonded to more. NiPr₂ is diisopropylamido.", "surface": "α-cristobalite SiO₂(101) with 4.9 single silanols per nm², carrying the product of O–H* + SiH₃(NiPr₂) → O–SiH₃* + HNiPr₂. Its Si atom is bonded to one O of the face's own", "molecules": ["SiH₃(NiPr₂), (diisopropylamino)silane (DIPAS)", "H₂O, water", "H₂, hydrogen"], "series": [{"series": "on several surfaces: first SiH₃(NiPr₂) binds at X–H and loses NiPr₂ as HNiPr₂; and in this step H₂O replaces the grafted group's H with OH, releasing H₂", "what_changes": "the surface", "here": "α-cristobalite SiO₂(101) with 4.9 single silanols per nm²"}, {"series": "on α-cristobalite SiO₂(101) with 4.9 single silanols per nm²: first SiH₃(NiPr₂) binds at O–H and loses NiPr₂ as HNiPr₂; and in this step HY replaces the grafted group's H with Y, releasing H₂", "what_changes": "the molecule HY", "here": "H₂O"}, {"series": "on α-cristobalite SiO₂(101) with 4.9 single silanols per nm²: first SiH₃(NiPr₂) binds at O–H and loses NiPr₂ as HNiPr₂; and in this step H₂O replaces the grafted group's H with OH, releasing H₂, with or without a helper, whose own adsorption counts in energies from the gas", "what_changes": "the helping molecule", "here": "none"}], "method": {"slab": "The slab was cut from the bulk crystal, with two sheets of tetrahedra. Its lowest layers are held at the bulk's places, and their cut bonds are capped with H. Its top was annealed with the learned potential PET-MAD-S 1.6, and r²SCAN+rVV10 then chose among several forms. The cell has r²SCAN+rVV10's own lattice constants. For this record DFT relaxed all but the 40 held atoms of the slab's 115 (Si₃₃H₁₈O₆₄), in a periodic cell of 12.86 by 12.86 Å at 99° (1.63 nm²) that is 25 Å high.", "dft": "Plane-wave PAW DFT in our DFT code, with a cutoff of 540 eV (around which the plane waves fade out), the Γ point alone, Gaussian smearing of 0.01 eV and a dipole correction. Each gas is one molecule in a box, at the same cutoff. Structures were converged on r²SCAN+rVV10's own forces, to 0.03 eV/Å unless a doubt says otherwise, by our optimiser, in which a learned potential only chooses the next point. Each energy is then a single point with a search for lower electronic states, magnetic ones included. The values in HSE06-D3(BJ), rev-vdW-DF2, RPBE and ωB97M-V are such single points on r²SCAN+rVV10's structures, and not those methods' own minima or saddles. RPBE has no dispersion term, so can put a state that dispersion binds, as it does a large adsorbed molecule, far too high.", "search": "Paths were searched with the potential PET-MAD (PET-MAD-S 1.6, learned from r²SCAN without spin), with D3(BJ) added. From 8 choices of reacting atoms it relaxed 202 poses with the bonds half made, tried to climb from 32 of them to saddles, and drove the bonds from 20 other starts, and found 52 paths, repeats included. The choices were of these sorts: at the grafted Si, with the molecule's hydrogen going straight to the H; at the grafted Si, with the molecule's proton passed on by an OH bonded to one Si. A second learned potential made 182 further searches for saddles and relaxed 200 poses of the adsorbed gas. 7 of the lowest paths were then tried in DFT. The record gives one that runs downhill from the gas if there is one, and otherwise the lowest, preferring those without side reactions. Each saddle has a negative curvature in DFT, and was followed down on both sides. A lower path, or another reaction altogether, may exist. Any barrier between the gas and the path's start wasn't searched for in DFT.", "clusters": "A value “on a cluster” is the slab's in ωB97M-V, plus the named method's less ωB97M-V's on H10O3Si2, which is cut from each structure around the reacting atoms, with H on its 4 cut bonds. A gas is its own cluster. Those runs are our DFT code's, all-electron and scalar-relativistic, with the functionals in x2c-TZVPPall with added diffuse functions, and with no counterpoise correction. CCSD(T) is on restricted Hartree–Fock orbitals, with a frozen core and frozen natural orbitals, in x2c-TZVPPall, and MP2 adds the step to x2c-QZVPPall with diffuse functions, without extrapolating. Whatever the cluster leaves out, such as most of a molecule's binding by dispersion, stays the hybrid's. As a test of the cut, the change from r²SCAN+rVV10 to ωB97M-V in the barrier differs by 0.05 eV between cluster and slab, or 5% of that value.", "zero_point_terms": "They are harmonic, from the vibrations of 11 atoms at and around the reacting bonds, with all the others held. Each is for r²SCAN+rVV10's own states, and needn't suit a method whose value is between others.", "warnings": "The optimiser's points go through the program's interface for dynamics, which can warn of a trajectory's energy whenever the search jumps to an unrelated structure. A real change of electronic state at a given structure shows against its single point, and is then listed as a doubt."}, "known_errors": ["This sort of step missed our check against measurements. Against 4 measured apparent activation energies, of silanes with silica's OH and of water with Al–CH₃, with zero-point terms added, r²SCAN+rVV10 was off by 0.27 eV on average (31% of their mean size), and too low in 2. On the same structures the error was 0.26 eV (30%) in HSE06-D3(BJ), 0.28 eV (33%) in rev-vdW-DF2, 0.48 eV (56%) in RPBE. Of 5 differences over 0.3 eV between those cases, r²SCAN+rVV10 had the right sign in 3, and was off by 0.45 eV (55%) on average. One reference was measured in supercritical CO₂, and one is our slope through two measured rates. No barrier of a metal precursor, or on a nitride, was checked. As a rough test of energies, one molecule's ligand exchanges in r²SCAN+rVV10 released this share of a whole cycle's measured heat, which includes the film's condensation: 72% for Al₂O₃.", "In 97 random steps of this kind, searched with one potential, a second search with twice the tries found a path more than 0.1 eV lower, or one with no barrier, in 16, where barriers averaged 0.9 eV. Three slower ones hadn't ended, and neither search can find a mechanism that wasn't among its routes.", "On our structures, mostly of non-metals, VASP's single points repeated 133 of r²SCAN+rVV10's barriers to 0.008 eV on average (1% of their mean size), and 159 reaction energies to 0.012 eV (1%). A finer k-mesh moved such values by under 0.01 eV on average (under 1%), and by 0.17 eV at most.", "Energies are electronic ones, extrapolated to no smearing, with no zero-point, thermal or entropy terms and no spin–orbit coupling. They hold for this slab and coverage, and the slab's size wasn't varied for this case."], "reacting_bonds": {"site_and_mechanism": "at the grafted Si, with the molecule's proton passed on by an OH bonded to one Si", "bonds_to_form": ["Si112–O116", "H117–O105", "H102–H113"], "bonds_to_break": ["O116–H117", "O105–H102", "Si112–H113"]}, "outcome": "One saddle was found on the path.", "values": [{"quantity": "barrier", "definition": "The energy of the saddle less that of the adsorbed complex. The path itself starts 0.12 eV above the latter, and no barrier between those two was calculated.", "eV": {"r²SCAN+rVV10": 1.2, "CCSD(T) on a cluster": 1.55, "HSE06-D3(BJ)": 1.34, "rev-vdW-DF2": 1.24, "RPBE": 1.51, "ωB97M-V": 1.5}, "agreement": "The slab's 4 methods with dispersion span 0.30 eV, or 25% of r²SCAN+rVV10's value.", "zero_point_term_to_add_eV": {"r²SCAN+rVV10": -0.1}}, {"quantity": "saddle's energy from the gas", "definition": "The energy of the saddle less that of the reactants apart. It's negative where the saddle lies below the gas's level.", "eV": {"r²SCAN+rVV10": 0.49, "CCSD(T) on a cluster": 0.91, "HSE06-D3(BJ)": 0.64, "rev-vdW-DF2": 0.57, "RPBE": 1.13, "ωB97M-V": 0.85}, "agreement": "The slab's 4 methods with dispersion agree on the sign, and span 0.36 eV, or 73% of r²SCAN+rVV10's value. RPBE, without dispersion, has the same sign as r²SCAN+rVV10.", "zero_point_term_to_add_eV": {"r²SCAN+rVV10": 0.02}}, {"quantity": "reverse barrier", "definition": "The energy of the saddle less that of the path's end.", "eV": {"r²SCAN+rVV10": 1.92, "CCSD(T) on a cluster": 2.29, "HSE06-D3(BJ)": 1.96, "rev-vdW-DF2": 1.93, "RPBE": 2.1, "ωB97M-V": 2.2}, "agreement": "The slab's 4 methods with dispersion span 0.28 eV, or 15% of r²SCAN+rVV10's value.", "zero_point_term_to_add_eV": {"r²SCAN+rVV10": 0.03}}, {"quantity": "adsorption energy", "definition": "The energy of the adsorbed complex less that of the reactants apart. It's negative where the gas binds, before it reacts. Only places near the reacting sites were searched.", "eV": {"r²SCAN+rVV10": -0.71, "CCSD(T) on a cluster": -0.65, "HSE06-D3(BJ)": -0.7, "rev-vdW-DF2": -0.66, "RPBE": -0.38, "ωB97M-V": -0.65}, "agreement": "The slab's 4 methods with dispersion agree on the sign, and span 0.06 eV, or 8% of r²SCAN+rVV10's value. RPBE, without dispersion, has the same sign as r²SCAN+rVV10.", "zero_point_term_to_add_eV": {"r²SCAN+rVV10": 0.12}}, {"quantity": "reaction energy", "definition": "The energy of the products apart less that of the reactants apart. It's negative where the step releases energy. The surface after was relaxed from this path's end, and may not be in its lowest form.", "eV": {"r²SCAN+rVV10": -1.35, "CCSD(T) on a cluster": -1.29, "HSE06-D3(BJ)": -1.21, "rev-vdW-DF2": -1.27, "RPBE": -0.98, "ωB97M-V": -1.25}, "agreement": "The slab's 4 methods with dispersion agree on the sign, and span 0.14 eV, or 10% of r²SCAN+rVV10's value. RPBE, without dispersion, has the same sign as r²SCAN+rVV10.", "zero_point_term_to_add_eV": {"r²SCAN+rVV10": -0.09}}, {"quantity": "reaction energy to the lowest product found", "definition": "The same equation's energy, to the lowest product of a separate search over sites and conformers, which a learned potential proposed and DFT relaxed. No path to that product was calculated. This case's series take this value. Its route or site, before it relaxed: at the grafted Si, with the molecule's hydrogen going straight to the H. In it Si112 is bonded to H115, H114, O98 and O116; O116 is bonded to H118 and Si112.", "eV": {"r²SCAN+rVV10": -1.42, "HSE06-D3(BJ)": -1.27, "rev-vdW-DF2": -1.34, "RPBE": -1.04, "ωB97M-V": -1.34}, "agreement": "The slab's 4 methods with dispersion agree on the sign, and span 0.15 eV, or 11% of r²SCAN+rVV10's value. RPBE, without dispersion, has the same sign as r²SCAN+rVV10."}, {"quantity": "reaction energy before anything leaves", "definition": "The energy of the path's end less that of the reactants apart.", "eV": {"r²SCAN+rVV10": -1.43, "CCSD(T) on a cluster": -1.38, "HSE06-D3(BJ)": -1.32, "rev-vdW-DF2": -1.36, "RPBE": -0.97, "ωB97M-V": -1.35}, "agreement": "The slab's 4 methods with dispersion agree on the sign, and span 0.11 eV, or 8% of r²SCAN+rVV10's value. RPBE, without dispersion, has the same sign as r²SCAN+rVV10.", "zero_point_term_to_add_eV": {"r²SCAN+rVV10": -0.02}}, {"quantity": "desorption energy of what leaves", "definition": "The energy of the products apart less that of the path's end. It includes the surface's relaxation afterwards, and no barrier to it was searched for.", "eV": {"r²SCAN+rVV10": 0.08, "CCSD(T) on a cluster": 0.09, "HSE06-D3(BJ)": 0.11, "rev-vdW-DF2": 0.09, "RPBE": -0.01, "ωB97M-V": 0.09}, "agreement": "The slab's 4 methods with dispersion agree on the sign, and span 0.03 eV.", "zero_point_term_to_add_eV": {"r²SCAN+rVV10": -0.07}}], "rate_constants": {"about": "log₁₀ of rates in s⁻¹ over one saddle at one site, by harmonic transition-state theory. Each takes its method's energies, and r²SCAN+rVV10's quantum vibrations of the atoms that the zero-point terms cover, with those under 50 cm⁻¹ raised to that. The spread is that of the methods with dispersion. It isn't the whole error, since tunnelling, other paths, anharmonic motion and the other atoms' entropy are left out. None is given where a barrier is too low for the theory, or from a molecule that the method binds by under 3kT. They haven't been checked against measurements, and aren't rates of growth or etching.", "tables": [{"of": "From the gas over the saddle. It's for a free site and an ideal gas at 1 Torr, and holds while adsorbed molecules mostly desorb again. None is given where they would mostly fill the site.", "rates": [{"celsius": 100, "log10_per_second": {"r²SCAN+rVV10": -6.0, "CCSD(T) on a cluster": -11.6, "HSE06-D3(BJ)": -8.0, "rev-vdW-DF2": -7.1, "RPBE": -14.6, "ωB97M-V": -10.8}, "spread_in_decades": 5.6}, {"celsius": 200, "log10_per_second": {"r²SCAN+rVV10": -4.8, "CCSD(T) on a cluster": -9.3, "HSE06-D3(BJ)": -6.4, "rev-vdW-DF2": -5.7, "RPBE": -11.6, "ωB97M-V": -8.6}, "spread_in_decades": 4.5}, {"celsius": 300, "log10_per_second": {"r²SCAN+rVV10": -4.0, "CCSD(T) on a cluster": -7.7, "HSE06-D3(BJ)": -5.4, "rev-vdW-DF2": -4.8, "RPBE": -9.7, "ωB97M-V": -7.2}, "spread_in_decades": 3.7}, {"celsius": 400, "log10_per_second": {"r²SCAN+rVV10": -3.5, "CCSD(T) on a cluster": -6.7, "HSE06-D3(BJ)": -4.7, "rev-vdW-DF2": -4.1, "RPBE": -8.3, "ωB97M-V": -6.2}, "spread_in_decades": 3.2}]}, {"of": "From the adsorbed complex over the saddle. The molecule can desorb instead, so this doesn't rank gases by how readily they react.", "rates": [{"celsius": 100, "log10_per_second": {"r²SCAN+rVV10": -3.6, "CCSD(T) on a cluster": -8.4, "HSE06-D3(BJ)": -5.5, "rev-vdW-DF2": -4.1, "RPBE": -7.9, "ωB97M-V": -7.7}, "spread_in_decades": 4.8}, {"celsius": 200, "log10_per_second": {"r²SCAN+rVV10": -0.7, "CCSD(T) on a cluster": -4.4, "HSE06-D3(BJ)": -2.2, "rev-vdW-DF2": -1.1, "RPBE": -4.0, "ωB97M-V": -3.9}, "spread_in_decades": 3.7}, {"celsius": 300, "log10_per_second": {"r²SCAN+rVV10": 1.2, "CCSD(T) on a cluster": -1.9, "HSE06-D3(BJ)": 0.0, "rev-vdW-DF2": 0.9, "RPBE": -1.5, "ωB97M-V": -1.4}, "spread_in_decades": 3.1}, {"celsius": 400, "log10_per_second": {"r²SCAN+rVV10": 2.6, "CCSD(T) on a cluster": -0.1, "HSE06-D3(BJ)": 1.5, "rev-vdW-DF2": 2.3, "RPBE": 0.2, "ωB97M-V": 0.3}, "spread_in_decades": 2.7}]}]}, "states": {"about": "All of these are r²SCAN+rVV10's, unless a key names another method. An atom's number is its place in the cell, and a bonded neighbour is any atom within about 1.3 times the sum of the covalent radii, which at a saddle can be a mere contact. Energies count from the surface before the step, with any arriving gas far away. An imaginary wavenumber is from DFT's curvature along a direction that the optimiser's model gave, so its size is a lower limit. Stiff vibrations are the harmonic ones above 1300 cm⁻¹, of the atoms around the reacting bonds alone. A slab's gap and edges are those of the whole thin slab at its k-points, surface states and underside included, so they aren't the material's own. Where a molecule has no bound empty level, its LUMO is a state of its box. The dipole is the whole cell's, and is positive where its positive end is on top.", "in_order": [{"state": "the surface before the step", "is": "a minimum", "lengths_Å": {"H102–H113": 3.59, "O105–H102": 0.96, "Si112–H113": 1.49}, "stiff_vibrations_per_cm": [2200, 2236, 2250, 3785], "bonded_neighbours_Å": {"H102": "O105 0.96", "O105": "H102 0.96, Si81 1.62", "Si112": "H114 1.48, H115 1.48, H113 1.49, O98 1.63", "H113": "Si112 1.49"}, "bader_charges_e": {"H102": 0.63, "O105": -1.46, "Si112": 2.96, "H113": -0.7}, "gap_eV": {"r²SCAN+rVV10": 6.61, "HSE06-D3(BJ)": 7.53}, "band_edges_from_the_vacuum_eV": {"r²SCAN+rVV10": {"highest_filled": -8.12, "lowest_empty": -1.51}, "HSE06-D3(BJ)": {"highest_filled": -8.85, "lowest_empty": -1.31}}, "dipole_e_Å": 0.01}, {"state": "the arriving gas", "is": "a molecule of H₂O", "lengths_Å": {"O116–H117": 0.96}, "stiff_vibrations_per_cm": [1642, 3811, 3913], "bonded_neighbours_Å": {"O116": "H117 0.96, H118 0.96", "H117": "O116 0.96"}, "bader_charges_e": {"O116": -1.13, "H117": 0.57}, "homo_lumo_gap_eV": {"r²SCAN+rVV10": 7.22, "HSE06-D3(BJ)": 7.97}}, {"state": "the adsorbed complex", "is": "a minimum off the path, the lowest that was found with the gas whole, which may lie at another site", "energy_eV": -0.71, "lengths_Å": {"O116–H117": 0.96, "O116–H101": 1.77, "H118–O107": 1.78}, "stiff_vibrations_per_cm": [1654, 2204, 2224, 2252, 3444, 3607, 3858], "bonded_neighbours_Å": {"H101": "O97 0.97", "O107": "H110 0.97, Si83 1.64", "O116": "H117 0.96, H118 0.98", "H117": "O116 0.96", "H118": "O116 0.98"}, "bader_charges_e": {"H101": 0.65, "O107": -1.45, "O116": -1.21, "H117": 0.59, "H118": 0.64, "sum over the atoms from the gas": 0.02}, "gap_eV": {"r²SCAN+rVV10": 6.47, "HSE06-D3(BJ)": 7.43}, "dipole_e_Å": 0.35}, {"state": "the path's start", "is": "a minimum", "energy_eV": -0.59, "lengths_Å": {"Si112–O116": 3.12, "H117–O105": 3.15, "H102–H113": 3.22, "O116–H117": 0.96, "O105–H102": 0.98, "Si112–H113": 1.48}}, {"state": "the saddle", "is": "a saddle", "energy_eV": 0.49, "lengths_Å": {"Si112–O116": 1.77, "H117–O105": 1.34, "H102–H113": 1.04, "O116–H117": 1.08, "O105–H102": 1.18, "Si112–H113": 1.76}, "angles_deg": {"H117–O116–Si112": 113, "H113–Si112–O116": 81, "O116–H117–O105": 158, "H102–O105–H117": 78, "O105–H102–H113": 162, "Si112–H113–H102": 118}, "imaginary_wavenumber_per_cm": 998, "stiff_vibrations_per_cm": [1335, 1452, 1714, 1828, 1968, 2108, 2215, 3442], "bonded_neighbours_Å": {"H102": "O105 1.18", "O105": "H102 1.18, Si81 1.61", "Si112": "H115 1.48, H114 1.50, H113 1.76, O98 1.66, O116 1.77", "H113": "Si112 1.76", "O116": "H118 0.98, H117 1.08, Si112 1.77", "H117": "O116 1.08"}, "bader_charges_e": {"H102": 0.47, "O105": -1.46, "Si112": 3.05, "H113": -0.55, "O116": -1.41, "H117": 0.67}, "gap_eV": {"r²SCAN+rVV10": 5.18, "HSE06-D3(BJ)": 5.95}, "dipole_e_Å": -0.13}, {"state": "the path's end", "is": "a minimum", "energy_eV": -1.43, "lengths_Å": {"Si112–O116": 1.64, "H117–O105": 0.98, "H102–H113": 0.75, "O116–H117": 1.72, "O105–H102": 2.65, "Si112–H113": 3.77}, "stiff_vibrations_per_cm": [2238, 2286, 3448, 3559, 4365], "bonded_neighbours_Å": {"H102": "H113 0.75", "O105": "H117 0.98, Si81 1.60", "Si112": "H115 1.47, H114 1.48, O116 1.64, O98 1.65", "H113": "H102 0.75", "O116": "H118 0.97, Si112 1.64", "H117": "O105 0.98"}, "bader_charges_e": {"H102": 0.03, "O105": -1.5, "Si112": 3.09, "H113": -0.02, "O116": -1.48, "H117": 0.65}, "gap_eV": {"r²SCAN+rVV10": 6.58, "HSE06-D3(BJ)": 7.68}, "dipole_e_Å": -0.04}, {"state": "the surface after the step", "is": "a minimum", "lengths_Å": {"Si112–O116": 1.64, "H117–O105": 0.98, "O116–H117": 1.73}, "stiff_vibrations_per_cm": [2239, 2281, 3469, 3564], "bonded_neighbours_Å": {"O105": "H117 0.98, Si81 1.60", "Si112": "H115 1.47, H114 1.48, O116 1.64, O98 1.65", "O116": "H118 0.97, Si112 1.64", "H117": "O105 0.98"}, "bader_charges_e": {"O105": -1.5, "Si112": 3.09, "O116": -1.48, "H117": 0.65}, "gap_eV": {"r²SCAN+rVV10": 6.51, "HSE06-D3(BJ)": 7.61}, "band_edges_from_the_vacuum_eV": {"r²SCAN+rVV10": {"highest_filled": -8.04, "lowest_empty": -1.53}, "HSE06-D3(BJ)": {"highest_filled": -8.95, "lowest_empty": -1.33}}, "dipole_e_Å": -0.07}, {"state": "the leaving gas", "is": "a molecule of H₂", "lengths_Å": {"H102–H113": 0.74}, "stiff_vibrations_per_cm": [4428], "bonded_neighbours_Å": {"H102": "H113 0.74", "H113": "H102 0.74"}, "bader_charges_e": {"H102": 0.0, "H113": 0.0}, "homo_lumo_gap_eV": {"r²SCAN+rVV10": 10.91, "HSE06-D3(BJ)": 11.49}}]}, "structures": {"about": "Positions in Å of the reacting groups and the atoms that hold them, with the vacuum along +z. The slab is periodic in its plane, so two bonded atoms may be printed a cell apart. The minima and saddles are r²SCAN+rVV10's.", "the path's start": "Si81 5.08 12.31 12.84; O98 1.26 11.29 13.79; H102 4.36 11.06 14.62; O105 5.00 11.73 14.33; Si112 0.70 11.18 15.33; H113 1.68 11.83 16.23; H114 0.48 9.77 15.72; H115 -0.58 11.92 15.41; O116 3.46 9.72 15.26; H117 3.63 9.60 16.19; H118 3.96 9.01 14.81", "the saddle": "Si81 5.09 12.38 12.83; O98 1.39 11.15 13.88; H102 3.84 12.13 14.84; O105 4.87 11.83 14.33; Si112 2.06 10.52 15.26; H113 2.92 12.06 15.33; H114 1.53 9.12 15.18; H115 1.53 10.97 16.57; O116 3.73 9.92 15.19; H117 4.42 10.64 14.77; H118 3.93 9.03 14.81", "the path's end": "Si81 5.12 12.33 12.84; O98 1.32 11.04 13.92; H102 3.41 13.45 15.53; O105 5.08 11.77 14.34; Si112 1.76 10.18 15.24; H113 2.96 13.65 16.09; H114 1.00 8.91 15.28; H115 1.52 11.04 16.41; O116 3.37 9.87 15.21; H117 4.44 11.10 14.65; H118 3.75 9.10 14.75"}, "run_times": ["search for the lowest product with the learned potential PET-MAD and D3(BJ), 2 runs (118 to 137 atoms): 696 to 873 s each on 16 vCPUs (AMD EPYC).", "first guesses at the step's saddles with the learned potential PET-MAD and D3(BJ), 2 runs (118 to 137 atoms): 339 to 570 s each on 16 vCPUs (AMD EPYC, Intel Xeon).", "relaxations with a learned potential, and not DFT, 3 runs (115 to 118 atoms): 38 to 52 s each on one shared H100.", "checks of the proposed structures with the learned potential PET-MAD and D3(BJ), 3 runs (118 to 137 atoms): 26 to 101 s each on 8 vCPUs (Intel Xeon).", "r²SCAN+rVV10 relaxation in our DFT code, with the learned potential PET-MAD choosing the steps, 15 runs (112 to 118 atoms): 25 to 141 s each on 16 vCPUs (AMD EPYC, Intel Xeon).", "r²SCAN+rVV10 single point in our DFT code, with a search for lower electronic states, 18 runs (112 to 118 atoms): 39 to 92 s each on 16 vCPUs (AMD EPYC, Intel Xeon).", "r²SCAN+rVV10 relaxation of a molecule in our DFT code, with the learned potential PET-MAD choosing the steps, 3 runs (2 to 25 atoms): 12 to 45 s each on 8 vCPUs (AMD EPYC).", "r²SCAN+rVV10 single point of a molecule in our DFT code, with a search for lower electronic states, 3 runs (2 to 25 atoms): 15 to 52 s each on 8 vCPUs (AMD EPYC).", "search for the step's paths with the learned potential PET-MAD and D3(BJ) (118 atoms): 3,633 s on 16 vCPUs (AMD EPYC).", "searches for saddles and their ends with a learned potential, and not DFT, 3 runs (118 atoms): 38 to 121 s each on one shared H100.", "turning groups about their bonds, with no energies: 1 s on 4 vCPUs (AMD EPYC).", "r²SCAN+rVV10 search for saddles and their ends in our DFT code, with the learned potential PET-MAD choosing the steps (118 atoms): 1,255 s on 16 vCPUs (Intel Xeon).", "rev-vdW-DF2 single point in our DFT code, with a search for lower electronic states, 2 runs (115 to 116 atoms): 32 to 35 s each on 16 vCPUs (AMD EPYC).", "RPBE single point in our DFT code, with a search for lower electronic states, 2 runs (115 to 116 atoms): 25 to 32 s each on 16 vCPUs (AMD EPYC).", "HSE06-D3(BJ) single point in our DFT code, with a search for lower electronic states, 2 runs (115 to 116 atoms): 16 s each on one H200.", "ωB97M-V single point in our DFT code, with a search for lower electronic states, 2 runs (115 to 116 atoms): 22 to 24 s each on one H200.", "rev-vdW-DF2 single point of a molecule in our DFT code, with a search for lower electronic states, 2 runs (2 to 3 atoms): 11 to 12 s each on 8 vCPUs (AMD EPYC).", "RPBE single point of a molecule in our DFT code, with a search for lower electronic states, 2 runs (2 to 3 atoms): 6 to 9 s each on 8 vCPUs (AMD EPYC).", "HSE06-D3(BJ) single point of a molecule in our DFT code, with a search for lower electronic states, 2 runs (2 to 3 atoms): 12 to 16 s each on 8 vCPUs (AMD EPYC).", "ωB97M-V single point of a molecule in our DFT code, with a search for lower electronic states, 2 runs (2 to 3 atoms): 34 to 44 s each on 8 vCPUs (AMD EPYC).", "rev-vdW-DF2 single points on 4 structures in our DFT code, with a search for lower electronic states (118 atoms): 217 s on 16 vCPUs (AMD EPYC).", "RPBE single points on 4 structures in our DFT code, with a search for lower electronic states (118 atoms): 103 s on 16 vCPUs (AMD EPYC).", "HSE06-D3(BJ) single points on 4 structures in our DFT code, with a search for lower electronic states (118 atoms): 49 s on one H200.", "ωB97M-V single points on 4 structures in our DFT code, with a search for lower electronic states (118 atoms): 106 s on one H200.", "r²SCAN+rVV10 force constants by finite differences in our DFT code, 5 runs (115 to 118 atoms): 371 to 614 s each on 16 vCPUs (AMD EPYC).", "r²SCAN+rVV10 force constants by finite differences in our DFT code, 2 runs (2 to 3 atoms): 30 to 35 s each on 8 vCPUs (AMD EPYC).", "single points of a molecule or a capped cluster in HSE06-D3(BJ), ωB97M-V, r²SCAN+rVV10, in a triple-zeta basis, in our DFT code, 7 runs (2 to 15 atoms): 4 to 11 s each on 8 vCPUs (AMD EPYC).", "CCSD(T) of a molecule or a capped cluster in a triple-zeta basis, with MP2 in a quadruple-zeta one, in our DFT code, 7 runs (2 to 15 atoms): 4 to 74 s each on 8 vCPUs (AMD EPYC)."]}